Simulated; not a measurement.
{"pair": "Ne–Ga", "atomic_numbers": [10, 31], "series": ["Short-range repulsion between Ne and another atom", "Short-range repulsion between Ga and another atom"], "about": "The energy of two neutral atoms as they're pushed together, over that of the separate atoms in the same method. It sets how an ion scatters and slows in plasma etching, sputtering and implantation. Each value is that of the lowest electronic state found with the nuclei at rest. A real collision can be too fast to stay in that state, and can eject electrons, and in a solid the neighbours change the last few eV.", "method": "All-electron calculations in PySCF, spin-unrestricted, with scalar relativity (spin-free X2C), Gaussian nuclei, density fitting and no spin–orbit coupling. The basis is Dyall's uncontracted all-electron triple-zeta one, to which we added even-tempered diffuse functions, and d and f functions in its gaps. It has no counterpoise correction. Of the functionals, r²SCAN is the main one, and only ωB97M-V has a term for dispersion.", "search": "At each distance r²SCAN searched the spins and the numbers of filled σ, π, δ and φ orbitals, in the like double-zeta basis, with real orbitals and the symmetry C2v. It moved one electron at a time, tried the neighbouring distances' configurations and orbitals, and tried opposite spins on the two atoms. The other methods ranked up to twelve of its configurations within 2 eV of its lowest, in that basis. Its own lowest few and each of theirs were then run in the triple-zeta basis, where each method gives its lowest. They all start from r²SCAN's orbitals, so they can miss a state that it puts higher or lacks, as where Hartree–Fock would part the two spins further, or slide into another of the same symmetry. No solution's stability was tested, so one may be a saddle point, and too high. For each free atom, up to eight within 2 eV were run in every method. A d-block atom was also run from every high-spin filling of its s and d orbitals, and of their hybrids. Under about 100 eV, Hartree–Fock then made a like search of its own for the pair, and gives the lower of its two results. MP2 and CCSD(T) weren't run on that search's states.", "correlated_methods": "CCSD(T) is unrestricted MP2 in the triple-zeta basis, plus the difference between CCSD(T) and MP2 in the double-zeta one, without its highest empty orbitals. For the pair it's the lowest over the configurations that are lowest in r²SCAN, ωB97M-V or MP2. A run with an amplitude over 0.6 has broken down, and isn't counted, for the pair or for an atom. CCSD(T) also needs the same Hartree–Fock determinant in both bases. So under 100 eV it isn't given where a jump in the difference between their MP2 correlation energies suggests otherwise, as at about 0.2% of points. MP2 and CCSD(T) correlate the outer 29 of the 41 electrons, and are given only at distances where a gap still lies between those and the rest. In MP2 tests of four heavy pairs that freeze shallow shells, that raised the repulsion by up to 4% at 20 to 110 eV, and by up to 16% at a few eV.", "formulas": "ZBL, Kr–C and Molière aren't calculations of this pair. They're the general screened Coulomb formulas that simulators of sputtering and implantation use, with the last two on Firsov's screening length, as in SDTrimSP's manual (Mutzke et al., report IPP 2019-02).", "numerical_checks": "A sample of 89 pairs was searched again, about twice as widely. Atoms with open d shells are the hardest to search, and there is one such atom in 39 of those pairs, and two in 14. Of the sample's 1845 distances, the second search was over 0.05 eV lower at 5 (at worst by 0.08 eV, for Mg–La at 2.2 Å, or 4% of its energy of 2.11 eV), and the first at 4 (at worst by 0.12 eV, for Br–Zr at 2 Å, or 7.1% of its energy of -1.67 eV). At 24 test geometries of 12 pairs, a much finer grid, exact integrals on the same density, and dropping fewer nearly dependent functions each moved r²SCAN's repulsion by at most 0.004 eV, and at most 0.7%.", "lab_check": "This sort of pair hasn't been checked against measurements, which we have only for pairs of noble gases. Pairs of noble gases missed our check against 26 curves of 14 pairs, which were fitted to the scattering of fast beams between 1954 and 1974, and mostly come from one review (Leonas, Sov. Phys. Usp. 15, 266 (1973)). At the middles of those curves, from 0.4 to 78 eV, r²SCAN's closest approach is off by a mean 5.4% (the mark was 5%, the signed mean is +3.7% and the worst 13%), CCSD(T)'s by 5.4% and the ZBL formula's by 9.7%. In its changes between pairs, of a mean 0.61 Å, r²SCAN is off by 21% (the mark was a third), with the right sign in 219 of the 222 over 0.1 Å.", "doubts": ["Some of these results are doubtful; see the notes after them."], "free_atoms_in_r²SCAN": {"Ne": {"spin": 0, "highest_filled_level_eV": -13.97}, "Ga": {"spin": 1, "highest_filled_level_eV": -3.18}}, "energies_eV": [{"distance_Å": 0.15, "r²SCAN": 10390.4, "LDA": 10379.8, "PBE0": 10388.7, "ωB97M-V": 10391.9, "Hartree–Fock": 10390.6, "MP2": 10393.4, "CCSD(T)": 10392.2, "ZBL": 10469.1, "Kr–C": 10575.2, "Molière": 10142.7}, {"distance_Å": 0.2, "r²SCAN": 5946.9, "LDA": 5937.5, "PBE0": 5945.3, "ωB97M-V": 5948.1, "Hartree–Fock": 5946.0, "MP2": 5948.5, "CCSD(T)": 5947.2, "ZBL": 6035.5, "Kr–C": 6149.4, "Molière": 5937.7}, {"distance_Å": 0.25, "r²SCAN": 3798.6, "LDA": 3789.6, "PBE0": 3797.3, "ωB97M-V": 3800.2, "Hartree–Fock": 3799.2, "MP2": 3801.0, "CCSD(T)": 3799.7, "ZBL": 3777.8, "Kr–C": 3899.0, "Molière": 3820.4}, {"distance_Å": 0.3, "r²SCAN": 2511.0, "LDA": 2503.7, "PBE0": 2510.1, "ωB97M-V": 2512.3, "Hartree–Fock": 2512.8, "MP2": 2513.5, "CCSD(T)": 2512.7, "ZBL": 2498.9, "Kr–C": 2614.5, "Molière": 2621.3}, {"distance_Å": 0.35, "r²SCAN": 1692.5, "LDA": 1686.7, "PBE0": 1691.8, "ωB97M-V": 1693.6, "Hartree–Fock": 1693.5, "MP2": 1694.0, "CCSD(T)": 1693.4, "ZBL": 1721.6, "Kr–C": 1823.5, "Molière": 1882.8}, {"distance_Å": 0.4, "r²SCAN": 1176.4, "LDA": 1171.3, "PBE0": 1176.0, "ωB97M-V": 1177.4, "Hartree–Fock": 1177.9, "MP2": 1177.6, "CCSD(T)": 1177.2, "ZBL": 1224.5, "Kr–C": 1310.0, "Molière": 1398.3}, {"distance_Å": 0.45, "r²SCAN": 842.1, "LDA": 837.5, "PBE0": 841.8, "ωB97M-V": 843.0, "Hartree–Fock": 844.3, "MP2": 843.2, "CCSD(T)": 843.0, "ZBL": 893.6, "Kr–C": 963.4, "Molière": 1064.4}, {"distance_Å": 0.5, "r²SCAN": 617.9, "LDA": 613.9, "PBE0": 617.7, "ωB97M-V": 619.0, "Hartree–Fock": 619.5, "MP2": 619.2, "CCSD(T)": 619.1, "ZBL": 666.1, "Kr–C": 722.2, "Molière": 825.6}, {"distance_Å": 0.6, "r²SCAN": 354.5, "LDA": 351.3, "PBE0": 354.2, "ωB97M-V": 355.4, "Hartree–Fock": 355.2, "MP2": 355.6, "CCSD(T)": 355.3, "ZBL": 389.3, "Kr–C": 425.1, "Molière": 516.8}, {"distance_Å": 0.7, "r²SCAN": 217.4, "LDA": 214.6, "PBE0": 217.3, "ωB97M-V": 218.3, "Hartree–Fock": 219.2, "MP2": 218.5, "CCSD(T)": 218.5, "ZBL": 239.5, "Kr–C": 262.8, "Molière": 335.4}, {"distance_Å": 0.8, "r²SCAN": 134.3, "LDA": 131.7, "PBE0": 134.3, "ωB97M-V": 134.9, "Hartree–Fock": 136.3, "MP2": 134.8, "CCSD(T)": 135.1, "ZBL": 153.2, "Kr–C": 168.7, "Molière": 223.1}, {"distance_Å": 0.9, "r²SCAN": 80.88, "LDA": 78.98, "PBE0": 80.97, "ωB97M-V": 81.38, "Hartree–Fock": 82.47, "MP2": 81.12, "CCSD(T)": 81.37, "ZBL": 100.9, "Kr–C": 111.6, "Molière": 150.9}, {"distance_Å": 1.0, "r²SCAN": 48.61, "LDA": 47.23, "PBE0": 48.77, "ωB97M-V": 49.07, "Hartree–Fock": 49.63, "MP2": 48.84, "CCSD(T)": 48.97, "ZBL": 68.02, "Kr–C": 75.53, "Molière": 103.5}, {"distance_Å": 1.1, "r²SCAN": 29.53, "LDA": 28.49, "PBE0": 29.71, "ωB97M-V": 29.94, "Hartree–Fock": 30.23, "MP2": 29.77, "CCSD(T)": 29.82, "ZBL": 46.79, "Kr–C": 52.09, "Molière": 71.7}, {"distance_Å": 1.2, "r²SCAN": 18.25, "LDA": 17.45, "PBE0": 18.45, "ωB97M-V": 18.62, "Hartree–Fock": 18.79, "MP2": 18.51, "CCSD(T)": 18.51, "ZBL": 32.73, "Kr–C": 36.46, "Molière": 50.09}, {"distance_Å": 1.3, "r²SCAN": 11.53, "LDA": 10.89, "PBE0": 11.73, "ωB97M-V": 11.85, "Hartree–Fock": 11.99, "MP2": 11.79, "CCSD(T)": 11.77, "ZBL": 23.25, "Kr–C": 25.82, "Molière": 35.24}, {"distance_Å": 1.4, "r²SCAN": 7.454, "LDA": 6.929, "PBE0": 7.645, "ωB97M-V": 7.727, "Hartree–Fock": 7.888, "MP2": 7.713, "CCSD(T)": 7.687, "ZBL": 16.74, "Kr–C": 18.46, "Molière": 24.94}, {"distance_Å": 1.5, "r²SCAN": 4.929, "LDA": 4.485, "PBE0": 5.109, "ωB97M-V": 5.163, "Hartree–Fock": 5.355, "MP2": 5.183, "CCSD(T)": 5.157, "ZBL": 12.21, "Kr–C": 13.3, "Molière": 17.75}, {"distance_Å": 1.6, "r²SCAN": 3.326, "LDA": 2.942, "PBE0": 3.49, "ωB97M-V": 3.524, "Hartree–Fock": 3.748, "MP2": 3.569, "CCSD(T)": 3.547, "ZBL": 9.006, "Kr–C": 9.647, "Molière": 12.68}, {"distance_Å": 1.8, "r²SCAN": 1.583, "LDA": 1.28, "PBE0": 1.709, "ωB97M-V": 1.718, "Hartree–Fock": 1.974, "MP2": 1.787, "CCSD(T)": 1.778, "ZBL": 5.06, "Kr–C": 5.151, "Molière": 6.549}, {"distance_Å": 2.0, "r²SCAN": 0.775, "LDA": 0.533, "PBE0": 0.863, "ωB97M-V": 0.86, "Hartree–Fock": 1.103, "MP2": 0.926, "CCSD(T)": 0.928, "ZBL": 2.951, "Kr–C": 2.793, "Molière": 3.425}, {"distance_Å": 2.2, "r²SCAN": 0.376, "LDA": 0.188, "PBE0": 0.435, "ωB97M-V": 0.427, "Hartree–Fock": 0.629, "MP2": 0.479, "CCSD(T)": 0.485, "ZBL": 1.777, "Kr–C": 1.533, "Molière": 1.809}, {"distance_Å": 2.4, "r²SCAN": 0.176, "LDA": 0.033, "PBE0": 0.213, "ωB97M-V": 0.203, "Hartree–Fock": 0.358, "MP2": 0.241, "CCSD(T)": 0.248, "ZBL": 1.098, "Kr–C": 0.849, "Molière": 0.963}, {"distance_Å": 2.6, "r²SCAN": 0.076, "LDA": -0.029, "PBE0": 0.099, "ωB97M-V": 0.089, "Hartree–Fock": 0.202, "MP2": 0.114, "CCSD(T)": 0.121, "ZBL": 0.693, "Kr–C": 0.473, "Molière": 0.517}, {"distance_Å": 2.8, "r²SCAN": 0.027, "LDA": -0.048, "PBE0": 0.041, "ωB97M-V": 0.032, "Hartree–Fock": 0.113, "MP2": 0.049, "CCSD(T)": 0.054, "ZBL": 0.445, "Kr–C": 0.266, "Molière": 0.279}], "closest_approach": {"about": "The turning point of a head-on collision with that energy in the centre-of-mass frame, by interpolating each method's energies.", "values": [{"energy_eV": 1, "distance_Å": {"r²SCAN": 1.928, "LDA": 1.858, "PBE0": 1.957, "ωB97M-V": 1.956, "Hartree–Fock": 2.035, "MP2": 1.977, "CCSD(T)": 1.977, "ZBL": 2.44, "Kr–C": 2.344, "Molière": 2.388}, "formulas'_errors_in_%_of_r²SCAN's_distance": {"ZBL": 26.5, "Kr–C": 21.6, "Molière": 23.9}, "of_the_methods_but_Hartree–Fock": {"spread_in_%_of_r²SCAN's_distance": 6.1, "against_ZBL": "all stop the atoms closer together"}}, {"energy_eV": 3, "distance_Å": {"r²SCAN": 1.627, "LDA": 1.595, "PBE0": 1.641, "ωB97M-V": 1.644, "Hartree–Fock": 1.667, "MP2": 1.649, "CCSD(T)": 1.647, "ZBL": 1.994, "Kr–C": 1.976, "Molière": 2.041}, "formulas'_errors_in_%_of_r²SCAN's_distance": {"ZBL": 22.5, "Kr–C": 21.5, "Molière": 25.5}, "of_the_methods_but_Hartree–Fock": {"spread_in_%_of_r²SCAN's_distance": 3.3, "against_ZBL": "all stop the atoms closer together"}}, {"energy_eV": 10, "distance_Å": {"r²SCAN": 1.332, "LDA": 1.319, "PBE0": 1.337, "ωB97M-V": 1.339, "Hartree–Fock": 1.342, "MP2": 1.338, "CCSD(T)": 1.338, "ZBL": 1.565, "Kr–C": 1.589, "Molière": 1.671}, "formulas'_errors_in_%_of_r²SCAN's_distance": {"ZBL": 17.5, "Kr–C": 19.3, "Molière": 25.5}, "of_the_methods_but_Hartree–Fock": {"spread_in_%_of_r²SCAN's_distance": 1.5, "against_ZBL": "all stop the atoms closer together"}}, {"energy_eV": 30, "distance_Å": {"r²SCAN": 1.097, "LDA": 1.09, "PBE0": 1.098, "ωB97M-V": 1.1, "Hartree–Fock": 1.102, "MP2": 1.098, "CCSD(T)": 1.099, "ZBL": 1.225, "Kr–C": 1.256, "Molière": 1.346}, "formulas'_errors_in_%_of_r²SCAN's_distance": {"ZBL": 11.7, "Kr–C": 14.5, "Molière": 22.8}, "of_the_methods_but_Hartree–Fock": {"spread_in_%_of_r²SCAN's_distance": 0.9, "against_ZBL": "all stop the atoms closer together"}}, {"energy_eV": 100, "distance_Å": {"r²SCAN": 0.858, "LDA": 0.854, "PBE0": 0.859, "ωB97M-V": 0.859, "Hartree–Fock": 0.862, "MP2": 0.859, "CCSD(T)": 0.86, "ZBL": 0.902, "Kr–C": 0.928, "Molière": 1.009}, "formulas'_errors_in_%_of_r²SCAN's_distance": {"ZBL": 5.1, "Kr–C": 8.0, "Molière": 17.6}, "of_the_methods_but_Hartree–Fock": {"spread_in_%_of_r²SCAN's_distance": 0.6, "against_ZBL": "all stop the atoms closer together"}}, {"energy_eV": 300, "distance_Å": {"r²SCAN": 0.633, "LDA": 0.631, "PBE0": 0.633, "ωB97M-V": 0.634, "Hartree–Fock": 0.634, "MP2": 0.634, "CCSD(T)": 0.634, "ZBL": 0.653, "Kr–C": 0.672, "Molière": 0.727}, "formulas'_errors_in_%_of_r²SCAN's_distance": {"ZBL": 3.1, "Kr–C": 6.1, "Molière": 14.8}, "of_the_methods_but_Hartree–Fock": {"spread_in_%_of_r²SCAN's_distance": 0.4, "against_ZBL": "all stop the atoms closer together"}}, {"energy_eV": 1000, "distance_Å": {"r²SCAN": 0.4238, "LDA": 0.4231, "PBE0": 0.4237, "ωB97M-V": 0.4239, "Hartree–Fock": 0.4241, "MP2": 0.424, "CCSD(T)": 0.4239, "ZBL": 0.4317, "Kr–C": 0.4438, "Molière": 0.462}, "formulas'_errors_in_%_of_r²SCAN's_distance": {"ZBL": 1.9, "Kr–C": 4.7, "Molière": 9.0}, "of_the_methods_but_Hartree–Fock": {"spread_in_%_of_r²SCAN's_distance": 0.2, "against_ZBL": "all stop the atoms closer together"}}, {"energy_eV": 3000, "distance_Å": {"r²SCAN": 0.2781, "LDA": 0.2778, "PBE0": 0.2781, "ωB97M-V": 0.2782, "Hartree–Fock": 0.2782, "MP2": 0.2782, "CCSD(T)": 0.2782, "ZBL": 0.2772, "Kr–C": 0.2821, "Molière": 0.2813}, "formulas'_errors_in_%_of_r²SCAN's_distance": {"ZBL": -0.3, "Kr–C": 1.4, "Molière": 1.1}, "of_the_methods_but_Hartree–Fock": {"spread_in_%_of_r²SCAN's_distance": 0.2, "against_ZBL": "all stop the atoms farther apart"}}]}, "momentum_transfer_cross_section": {"about": "The classical scattering integral of 1 − cos θ over the impact area, at that energy in the centre-of-mass frame, by our own quadrature. A calculated curve counts only where it's positive, so the pair's attraction is left out. The nuclear stopping is the energy that the moving atom loses to one at rest, integrated over the impact area, and so is that area times half its loss in a head-on collision. It's for the elements' mean masses, and leaves out electronic stopping.", "values": [{"energy_eV": 100, "area_Å²": {"r²SCAN": 2.69, "LDA": 2.67, "PBE0": 2.69, "ωB97M-V": 2.7, "Hartree–Fock": 2.71, "MP2": 2.7, "CCSD(T)": 2.7, "ZBL": 3.11, "Kr–C": 3.29, "Molière": 3.86}, "formulas'_errors_in_%_of_r²SCAN's_area": {"ZBL": 15.4, "Kr–C": 22.1, "Molière": 43.4}, "nuclear_stopping": {"Ne on Ga": {"energy_in_the_laboratory_eV": 129, "eV_Å²": {"r²SCAN": 121.0, "ZBL": 139.0}}, "Ga on Ne": {"energy_in_the_laboratory_eV": 446, "eV_Å²": {"r²SCAN": 418.0, "ZBL": 482.0}}}}, {"energy_eV": 300, "area_Å²": {"r²SCAN": 1.59, "LDA": 1.58, "PBE0": 1.59, "ωB97M-V": 1.59, "Hartree–Fock": 1.6, "MP2": 1.59, "CCSD(T)": 1.59, "ZBL": 1.69, "Kr–C": 1.79, "Molière": 2.12}, "formulas'_errors_in_%_of_r²SCAN's_area": {"ZBL": 6.4, "Kr–C": 12.8, "Molière": 33.6}, "nuclear_stopping": {"Ne on Ga": {"energy_in_the_laboratory_eV": 387, "eV_Å²": {"r²SCAN": 214.0, "ZBL": 228.0}}, "Ga on Ne": {"energy_in_the_laboratory_eV": 1337, "eV_Å²": {"r²SCAN": 739.0, "ZBL": 786.0}}}}, {"energy_eV": 1000, "area_Å²": {"r²SCAN": 0.744, "LDA": 0.741, "PBE0": 0.744, "ωB97M-V": 0.745, "Hartree–Fock": 0.745, "MP2": 0.745, "CCSD(T)": 0.745, "ZBL": 0.779, "Kr–C": 0.826, "Molière": 0.933}, "formulas'_errors_in_%_of_r²SCAN's_area": {"ZBL": 4.7, "Kr–C": 10.9, "Molière": 25.4}, "nuclear_stopping": {"Ne on Ga": {"energy_in_the_laboratory_eV": 1289, "eV_Å²": {"r²SCAN": 334.0, "ZBL": 350.0}}, "Ga on Ne": {"energy_in_the_laboratory_eV": 4455, "eV_Å²": {"r²SCAN": 1150.0, "ZBL": 1210.0}}}}, {"energy_eV": 3000, "area_Å²": {"r²SCAN": 0.339, "LDA": 0.338, "PBE0": 0.339, "ωB97M-V": 0.339, "Hartree–Fock": 0.339, "MP2": 0.339, "CCSD(T)": 0.339, "ZBL": 0.343, "Kr–C": 0.359, "Molière": 0.374}, "formulas'_errors_in_%_of_r²SCAN's_area": {"ZBL": 1.1, "Kr–C": 6.0, "Molière": 10.2}, "nuclear_stopping": {"Ne on Ga": {"energy_in_the_laboratory_eV": 3868, "eV_Å²": {"r²SCAN": 457.0, "ZBL": 462.0}}, "Ga on Ne": {"energy_in_the_laboratory_eV": 13365, "eV_Å²": {"r²SCAN": 1580.0, "ZBL": 1600.0}}}}]}, "electronic_states": {"about": "In r²SCAN. The screening is the energy as a share of the bare nuclei's repulsion. The spin is the excess of electrons with one spin over those with the other, or 2S. Where S² is well over S(S + 1), the determinant mixes several spin states, and its spin needn't be the true ground state's. Other methods' spins are given where their lowest configuration's differs. A dipole is positive if the second atom's end is. The next configuration's energy is over the lowest's, and is given only where one that was run lies within 1 eV. It has to differ in its numbers of σ, π, δ or φ electrons, or of doubly filled orbitals.", "values": [{"distance_Å": 0.15, "screening": 0.349, "electrons": "18 σ, 19 π, 4 δ", "spin": 1, "S²": 0.76, "highest_filled_level_eV": -2.09, "dipole_D": -5.37, "spin_in_other_methods": {"Hartree–Fock": 3}, "next_configuration_eV": 0.27, "starts_tried": 15}, {"distance_Å": 0.2, "screening": 0.266, "electrons": "18 σ, 19 π, 4 δ", "spin": 1, "S²": 0.76, "highest_filled_level_eV": -2.48, "dipole_D": -5.02, "spin_in_other_methods": {"Hartree–Fock": 3}, "next_configuration_eV": 0.61, "starts_tried": 18}, {"distance_Å": 0.25, "screening": 0.213, "electrons": "19 σ, 18 π, 4 δ", "spin": 3, "S²": 3.75, "highest_filled_level_eV": -2.76, "dipole_D": -1.13, "spin_in_other_methods": {"PBE0": 1, "ωB97M-V": 1, "MP2": 1, "CCSD(T)": 1}, "next_configuration_eV": 0.25, "starts_tried": 17}, {"distance_Å": 0.3, "screening": 0.169, "electrons": "20 σ, 17 π, 4 δ", "spin": 1, "S²": 0.75, "highest_filled_level_eV": -2.01, "dipole_D": -1.72, "next_configuration_eV": 0.78, "starts_tried": 7}, {"distance_Å": 0.35, "screening": 0.133, "electrons": "20 σ, 17 π, 4 δ", "spin": 1, "S²": 0.75, "highest_filled_level_eV": -2.21, "dipole_D": -0.98, "next_configuration_eV": 0.86, "starts_tried": 6}, {"distance_Å": 0.4, "screening": 0.105, "electrons": "20 σ, 17 π, 4 δ", "spin": 1, "S²": 0.75, "highest_filled_level_eV": -2.69, "dipole_D": 0.01, "starts_tried": 9}, {"distance_Å": 0.45, "screening": 0.0849, "electrons": "20 σ, 17 π, 4 δ", "spin": 1, "S²": 0.75, "highest_filled_level_eV": -3.58, "dipole_D": 1.23, "next_configuration_eV": 0.81, "starts_tried": 12}, {"distance_Å": 0.5, "screening": 0.0692, "electrons": "19 σ, 18 π, 4 δ", "spin": 3, "S²": 3.75, "highest_filled_level_eV": -4.1, "dipole_D": 0.25, "next_configuration_eV": 0.73, "starts_tried": 13}, {"distance_Å": 0.6, "screening": 0.0476, "electrons": "19 σ, 18 π, 4 δ", "spin": 3, "S²": 3.75, "highest_filled_level_eV": -4.02, "dipole_D": 1.13, "next_configuration_eV": 0.66, "starts_tried": 13}, {"distance_Å": 0.7, "screening": 0.0341, "electrons": "19 σ, 18 π, 4 δ", "spin": 3, "S²": 3.75, "highest_filled_level_eV": -3.49, "dipole_D": -3.16, "next_configuration_eV": 0.48, "starts_tried": 14}, {"distance_Å": 0.8, "screening": 0.0241, "electrons": "20 σ, 17 π, 4 δ", "spin": 1, "S²": 0.77, "highest_filled_level_eV": -3.67, "dipole_D": -3.94, "spin_in_other_methods": {"Hartree–Fock": 3}, "next_configuration_eV": 0.04, "starts_tried": 13}, {"distance_Å": 0.9, "screening": 0.0163, "electrons": "20 σ, 17 π, 4 δ", "spin": 1, "S²": 0.76, "highest_filled_level_eV": -3.14, "dipole_D": -4.09, "starts_tried": 12}, {"distance_Å": 1.0, "screening": 0.0109, "electrons": "20 σ, 17 π, 4 δ", "spin": 1, "S²": 0.76, "highest_filled_level_eV": -2.95, "dipole_D": -3.98, "starts_tried": 9}, {"distance_Å": 1.1, "screening": 0.00728, "electrons": "20 σ, 17 π, 4 δ", "spin": 1, "S²": 0.76, "highest_filled_level_eV": -2.87, "dipole_D": -3.86, "starts_tried": 7}, {"distance_Å": 1.2, "screening": 0.00491, "electrons": "20 σ, 17 π, 4 δ", "spin": 1, "S²": 0.76, "highest_filled_level_eV": -2.83, "dipole_D": -3.72, "starts_tried": 7}, {"distance_Å": 1.3, "screening": 0.00336, "electrons": "20 σ, 17 π, 4 δ", "spin": 1, "S²": 0.76, "highest_filled_level_eV": -2.82, "dipole_D": -3.54, "starts_tried": 6}, {"distance_Å": 1.4, "screening": 0.00234, "electrons": "20 σ, 17 π, 4 δ", "spin": 1, "S²": 0.76, "highest_filled_level_eV": -2.83, "dipole_D": -3.31, "starts_tried": 6}, {"distance_Å": 1.5, "screening": 0.00166, "electrons": "20 σ, 17 π, 4 δ", "spin": 1, "S²": 0.76, "highest_filled_level_eV": -2.84, "dipole_D": -3.04, "starts_tried": 6}, {"distance_Å": 1.6, "screening": 0.00119, "electrons": "20 σ, 17 π, 4 δ", "spin": 1, "S²": 0.76, "highest_filled_level_eV": -2.86, "dipole_D": -2.74, "starts_tried": 6}, {"distance_Å": 1.8, "screening": 0.000638, "electrons": "20 σ, 17 π, 4 δ", "spin": 1, "S²": 0.76, "highest_filled_level_eV": -2.91, "dipole_D": -2.13, "starts_tried": 6}, {"distance_Å": 2.0, "screening": 0.000347, "electrons": "20 σ, 17 π, 4 δ", "spin": 1, "S²": 0.76, "highest_filled_level_eV": -2.97, "dipole_D": -1.56, "starts_tried": 6}, {"distance_Å": 2.2, "screening": 0.000186, "electrons": "20 σ, 17 π, 4 δ", "spin": 1, "S²": 0.76, "highest_filled_level_eV": -3.02, "dipole_D": -1.09, "next_configuration_eV": 0.89, "starts_tried": 6}, {"distance_Å": 2.4, "screening": 9.45e-05, "electrons": "20 σ, 17 π, 4 δ", "spin": 1, "S²": 0.76, "highest_filled_level_eV": -3.07, "dipole_D": -0.73, "next_configuration_eV": 0.61, "starts_tried": 6}, {"distance_Å": 2.6, "screening": 4.4e-05, "electrons": "20 σ, 17 π, 4 δ", "spin": 1, "S²": 0.76, "highest_filled_level_eV": -3.11, "dipole_D": -0.48, "next_configuration_eV": 0.41, "starts_tried": 6}, {"distance_Å": 2.8, "screening": 1.7e-05, "electrons": "20 σ, 17 π, 4 δ", "spin": 1, "S²": 0.76, "highest_filled_level_eV": -3.14, "dipole_D": -0.31, "next_configuration_eV": 0.27, "starts_tried": 6}]}, "convergence_with_the_basis": [{"distance_Å": 0.3, "r²SCAN_eV": {"double_zeta": 2543.7, "triple_zeta": 2511.0, "quadruple_zeta": 2509.0}, "triple_over_quadruple_in_%": 0.1}, {"distance_Å": 0.6, "r²SCAN_eV": {"double_zeta": 359.5, "triple_zeta": 354.5, "quadruple_zeta": 354.1}, "triple_over_quadruple_in_%": 0.1}, {"distance_Å": 1.1, "r²SCAN_eV": {"double_zeta": 29.7, "triple_zeta": 29.53, "quadruple_zeta": 29.49}, "triple_over_quadruple_in_%": 0.1}, {"distance_Å": 1.6, "r²SCAN_eV": {"double_zeta": 3.366, "triple_zeta": 3.326, "quadruple_zeta": 3.318}, "triple_over_quadruple_in_%": 0.2}], "against_VASP": {"about": "How close VASP's PAW files can come. These are other runs than those above: r²SCAN without spin and with Fermi smearing of 0.3 eV, for the pair and its atoms, so that both codes treat spin and occupations alike. The values are free energies. VASP had its PBE-made files, a cubic box of 11 Å and the stated cutoff. Its error is against PySCF with all electrons, and includes those of its frozen cores, its overlapping spheres, its cutoff and its box, and that of PySCF's basis. The box's reached 3.5% in tests with Cs, at 3 eV. VASP's error is given as a percentage only where the all-electron repulsion is over 3 eV. A null is a run that didn't converge or finish, as VASP's may not where its spheres overlap far.", "values": [{"distance_Å": 0.7, "all_electrons_eV": 217.7, "VASP_eV": {"Ne and Ga at 400 eV": 155.3, "Ne and Ga_d at 400 eV": 214.0, "Ne_GW and Ga_sv_GW at 900 eV": 301.8}, "error_in_%": {"Ne and Ga at 400 eV": -28.6, "Ne and Ga_d at 400 eV": -1.7, "Ne_GW and Ga_sv_GW at 900 eV": 38.6}}, {"distance_Å": 0.8, "all_electrons_eV": 134.4, "VASP_eV": {"Ne and Ga at 400 eV": 94.77, "Ne and Ga_d at 400 eV": 120.1, "Ne_GW and Ga_sv_GW at 900 eV": 161.8}, "error_in_%": {"Ne and Ga at 400 eV": -29.5, "Ne and Ga_d at 400 eV": -10.6, "Ne_GW and Ga_sv_GW at 900 eV": 20.4}}, {"distance_Å": 0.9, "all_electrons_eV": 80.91, "VASP_eV": {"Ne and Ga at 400 eV": 56.2, "Ne and Ga_d at 400 eV": 67.78, "Ne_GW and Ga_sv_GW at 900 eV": 89.2}, "error_in_%": {"Ne and Ga at 400 eV": -30.5, "Ne and Ga_d at 400 eV": -16.2, "Ne_GW and Ga_sv_GW at 900 eV": 10.2}}, {"distance_Å": 1.0, "all_electrons_eV": 48.64, "VASP_eV": {"Ne and Ga at 400 eV": 33.38, "Ne and Ga_d at 400 eV": 39.51, "Ne_GW and Ga_sv_GW at 900 eV": 51.11}, "error_in_%": {"Ne and Ga at 400 eV": -31.4, "Ne and Ga_d at 400 eV": -18.8, "Ne_GW and Ga_sv_GW at 900 eV": 5.1}}, {"distance_Å": 1.1, "all_electrons_eV": 29.55, "VASP_eV": {"Ne and Ga at 400 eV": 20.68, "Ne and Ga_d at 400 eV": 24.48, "Ne_GW and Ga_sv_GW at 900 eV": 30.33}, "error_in_%": {"Ne and Ga at 400 eV": -30.0, "Ne and Ga_d at 400 eV": -17.2, "Ne_GW and Ga_sv_GW at 900 eV": 2.6}}, {"distance_Å": 1.2, "all_electrons_eV": 18.28, "VASP_eV": {"Ne and Ga at 400 eV": 13.72, "Ne and Ga_d at 400 eV": 16.09, "Ne_GW and Ga_sv_GW at 900 eV": 18.53}, "error_in_%": {"Ne and Ga at 400 eV": -24.9, "Ne and Ga_d at 400 eV": -12.0, "Ne_GW and Ga_sv_GW at 900 eV": 1.4}}, {"distance_Å": 1.3, "all_electrons_eV": 11.56, "VASP_eV": {"Ne and Ga at 400 eV": 9.678, "Ne and Ga_d at 400 eV": 10.98, "Ne_GW and Ga_sv_GW at 900 eV": 11.69}, "error_in_%": {"Ne and Ga at 400 eV": -16.3, "Ne and Ga_d at 400 eV": -5.1, "Ne_GW and Ga_sv_GW at 900 eV": 1.1}}, {"distance_Å": 1.4, "all_electrons_eV": 7.489, "VASP_eV": {"Ne and Ga at 400 eV": 6.992, "Ne and Ga_d at 400 eV": 7.569, "Ne_GW and Ga_sv_GW at 900 eV": 7.602}, "error_in_%": {"Ne and Ga at 400 eV": -6.6, "Ne and Ga_d at 400 eV": 1.1, "Ne_GW and Ga_sv_GW at 900 eV": 1.5}}, {"distance_Å": 1.5, "all_electrons_eV": 4.97, "VASP_eV": {"Ne and Ga at 400 eV": 5.004, "Ne and Ga_d at 400 eV": 5.203, "Ne_GW and Ga_sv_GW at 900 eV": 5.056}, "error_in_%": {"Ne and Ga at 400 eV": 0.7, "Ne and Ga_d at 400 eV": 4.7, "Ne_GW and Ga_sv_GW at 900 eV": 1.7}}, {"distance_Å": 1.6, "all_electrons_eV": 3.373, "VASP_eV": {"Ne and Ga at 400 eV": 3.484, "Ne and Ga_d at 400 eV": 3.558, "Ne_GW and Ga_sv_GW at 900 eV": 3.427}, "error_in_%": {"Ne and Ga at 400 eV": 3.3, "Ne and Ga_d at 400 eV": 5.5, "Ne_GW and Ga_sv_GW at 900 eV": 1.6}}, {"distance_Å": 1.8, "all_electrons_eV": 1.64, "VASP_eV": {"Ne and Ga at 400 eV": 1.624, "Ne and Ga_d at 400 eV": 1.709, "Ne_GW and Ga_sv_GW at 900 eV": 1.66}}, {"distance_Å": 2.0, "all_electrons_eV": 0.84, "VASP_eV": {"Ne and Ga at 400 eV": 0.792, "Ne and Ga_d at 400 eV": 0.869, "Ne_GW and Ga_sv_GW at 900 eV": 0.851}}]}, "notes_on_the_results": {"doubts": ["At 0.7 Å a coupled-cluster amplitude is over 0.25, so one determinant describes the pair poorly, and MP2 and CCSD(T) are less sure there."]}, "run_times": ["a free atom's levels in PySCF, in r²SCAN and then Hartree–Fock, to choose its frozen core, 2 runs (1 atoms): 2 to 3 s each on 16 vCPUs (AMD EPYC).", "all-electron runs of a free atom in PySCF: a search of its configurations in r²SCAN, and then LDA, PBE0, ωB97M-V, Hartree–Fock, MP2 and CCSD(T), 2 runs (1 atoms): 15 to 21 s each on 16 vCPUs (AMD EPYC).", "all-electron runs of the pair at each distance in PySCF: a search of its configurations in r²SCAN, and then LDA, PBE0, ωB97M-V, Hartree–Fock, MP2 and CCSD(T) (2 atoms): 1,847 s on 16 vCPUs (AMD EPYC).", "a search of the pair's configurations, in all-electron Hartree–Fock in PySCF (2 atoms): 108 s on 16 vCPUs (Intel Xeon).", "all-electron r²SCAN single points without spin in PySCF, of the pair and its atoms (2 atoms): 29 s on 16 vCPUs (AMD EPYC)."]}